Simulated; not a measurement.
{"formula": "PdZr2Se6", "space_group": "C2/m", "property": "Bader charges", "method": {"name": "r²SCAN+rVV10, with Bader's analysis of the density", "program": "our DFT code", "known_error": "In our tests on over 100 crystals, our DFT code's and VASP's mean charges of an element differed by 0.01 e in the median, and by about 0.3 e at most, in perchlorates, where our DFT code's match a calculation with all the electrons."}, "notes": ["Sites are numbered by element in the order of the structure's list, and are given only where an element's atoms differ by 0.05 e or more.", "A Bader charge is not an oxidation state: in a salt it's usually smaller, and in an alloy it also counts how the atoms share the space.", "Our own script averages the atoms' charges, and gives any maximum of the density on a bond between two like atoms of a non-metal or metalloid to those atoms.", "Electrons between the atoms, as in an electride, count as an atom's unless the density has a maximum there."], "values": {"mean_charges_e": {"Pd": 0.06, "Zr": 1.92, "Se": -0.65}, "charges_of_unlike_sites_e": {"Se1": -0.6, "Se2": -0.57, "Se3": -0.78}, "mean_basin_volumes_Å3": {"Pd": 19.4, "Zr": 13.2, "Se": 28.0}}, "structure": {"cell": {"a": 13.202, "b": 3.597, "c": 10.381, "beta": 119.81}, "sites": [["Pd", "2a", 0, 0, 0], ["Zr", "4i", 0.3168, 0, 0.7017], ["Se", "4i", 0.0078, 0, 0.2416], ["Se", "4i", 0.2126, 0, 0.1214], ["Se", "4i", 0.3518, 0, 0.4571]], "relaxed_in": "r²SCAN+rVV10", "starting_structure": "a calculated one from the Alexandria database"}, "ground_state": {"method": "r²SCAN+rVV10", "program": "our DFT code", "energy_above_hull_meV_per_atom": 125, "magnetic_order": "none"}, "run_times": {"this_property": ["Our DFT code, r²SCAN+rVV10 single point with Bader charges (9 atoms, 432 k-points): 16 s on 16 vCPUs (AMD EPYC)."]}}